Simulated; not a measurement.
{"material": "amorphous SiO₂/largely crystalline HfO₂ with an oxide layer of 50% B and 50% Pa, at 3.6×10¹⁴ cations/cm²", "family": "thinner and thicker dipole layers between amorphous silica and largely crystalline hafnia", "design": {"dopant": "Pa", "codopant": "B", "share": 50, "cations": 4}, "added_cations_1e14_per_cm2": {"B": 1.81, "Pa": 1.81}, "method": "Learned potentials made this structure. NEP89 quenched the two films, and PET-MAD relaxed them, and then, with every mass set to 25 u, melted the middle of the stack at 5000 K, held it at 3200 K for 4.5 ps, cooled it to 1400 K in 9 ps and then to 100 K, and relaxed it. r²SCAN at 500 eV (PAW, Γ point, dipole correction) then relaxed it for up to 12 steps, towards 0.12 eV/Å. Atoms tagged 0 stayed where the potentials put them, and those tagged 2 moved as one body. The undoped stacks' and crystalline oxides' values were calculated beforehand in the DFT code, with the same PAW files. A threshold shift is the vacuum step of a blank, which is the same stack with a layer of HfO₂, less this stack's. The blank's layer has as many cations as this one. What HSE06 adds to the blank is taken from a blank with eight. No cell was tested for whether bonds still join the silica to the hafnia.", "check_against_measurements": "At this dose the method failed its check. With La, Al and Y, mean shifts from the blank were 0.165 V off, where predicting no shift gives 0.166, though the three came out in the measured order. From the stack with no layer, which wasn't the check's zero, they were 0.05 V off. The measured values were interpolated or scaled from other doses, and the other elements and quantities are unchecked at this one. No measured shift was compared for B. No measured shift was compared for Pa.", "limits": "There is no silicon channel, gate metal or fixed charge, and the layer was put at the interface by hand. The potentials have no explicit long-range electrostatics. PET-MAD's energies favour large dipoles more than r²SCAN's do, so it probably exaggerates differences between layers. The slab's free faces can set its gap. The melt's height is fixed by an assumed volume for each oxide, which the added thickness mostly repeats.", "note": "This is one small glass. Its step scatters from glass to glass by 0.6 to 1.2 V, depending on the layer, so only the mean of many is a prediction. A state's shares are as the DFT code divides it among the atoms, and another division would give other shares.", "zero_of_the_shifts": "The blank only adds HfO₂ to HfO₂, which should shift nothing, yet its vacuum step lies 0.21 ± 0.05 V from that of the stack with no layer, for an unknown cause. So the zero of these shifts is unsure by about that much, and those from the blank were mostly more negative than the measured ones.", "threshold_shift_of_all_cells_V": {"mean": -0.231, "standard_error": 0.065, "cells": 126, "mean_from_the_stack_with_no_layer": -0.014}, "r2SCAN": {"vacuum_step_hafnia_less_silica_eV": -0.623, "slab_gap_eV": 2.977, "highest_filled_state_shares": {"Si": 0.0, "O": 0.95, "Hf": 0.05, "B": 0.0, "Pa": 0.0}, "lowest_empty_state_shares": {"Si": 0.0, "O": 0.09, "Hf": 0.01, "B": 0.0, "Pa": 0.9}, "threshold_shift_V": -0.82, "largest_force_left_eV_per_angstrom": 0.111, "dopants": {"B": {"effective_coordination_number": 2.45, "oxygen_bond_angstrom": 1.317, "share_of_its_oxygens_on_Si": 0.2, "share_of_its_oxygens_on_Hf": 0.6}, "Pa": {"effective_coordination_number": 4.24, "oxygen_bond_angstrom": 2.126, "share_of_its_oxygens_on_Si": 0.45, "share_of_its_oxygens_on_Hf": 0.64}}, "Si_O_Si_bridges": 43, "oxygens_on_one_Si": 10, "O_O_bonds": 0}, "structure_from_the_learned_potentials": {"cell_angstrom": [10.5, 10.5, 28.0], "elements": "Si O O O O O O Si O Si O O Si O Si Si O O O O O O O Si O Si Si Si O Si O O Si O Si O O O Si Si O O O O O O Si Si O O O O O O Si Si O O O O O Si Si O O O O Si O Si O Si Hf O O Hf O O Hf Hf Hf O O Hf O O Hf O O O O O O Hf Hf O O Hf O O O O O O O O Hf O O Hf O O Hf Hf O O Hf O O O O O O Hf O Hf O O O Hf O O O Hf Hf Hf Hf O O O O O Hf Hf O O B Pa O O O O O B O Pa", "tags": "111010101010111010011001010101100011111010010110000111001101001101000001211112221112221121212212111211121112221221221211222121111212212121212222111111111111", "positions_angstrom": [[7.394, 3.999, 11.816], [1.946, 10.378, 11.707], [0.232, 4.347, 11.228], [4.388, 4.452, 6.148], [2.6, 7.883, 12.078], [7.135, 4.186, 6.081], [2.018, 2.561, 11.782], [8.097, 5.47, 6.457], [7.085, 2.458, 12.203], [2.338, 1.19, 5.893], [6.337, 1.343, 9.908], [5.652, 2.505, 7.526], [5.648, 7.359, 9.69], [7.102, 6.616, 9.857], [10.022, 5.165, 12.41], [0.326, 8.301, 8.518], [7.999, 8.546, 11.774], [5.387, 7.601, 8.126], [7.51, 8.94, 7.059], [6.418, 10.484, 12.279], [4.5, 6.269, 15.309], [2.685, 3.723, 7.861], [7.8, 0.941, 7.65], [0.634, 2.838, 10.909], [9.202, 10.196, 5.504], [6.112, 1.339, 11.521], [0.176, 9.542, 5.835], [2.95, 2.016, 15.79], [9.549, 5.746, 5.756], [3.486, 2.478, 11.109], [4.684, 7.579, 18.43], [5.148, 8.707, 5.864], [6.307, 1.23, 8.298], [0.181, 9.492, 7.45], [1.68, 8.856, 11.214], [6.138, 4.954, 12.074], [9.498, 8.13, 9.481], [4.573, 6.436, 10.464], [7.362, 5.188, 9.151], [5.132, 10.328, 6.121], [10.088, 1.711, 11.304], [1.743, 5.409, 5.921], [5.978, 4.854, 8.362], [4.023, 3.964, 10.812], [0.517, 6.892, 7.728], [3.366, 1.793, 9.643], [4.598, 5.251, 11.574], [0.481, 6.482, 6.154], [0.49, 7.967, 5.368], [2.345, 2.781, 5.435], [3.814, 0.568, 5.575], [5.754, 8.769, 10.455], [1.554, 8.575, 9.596], [2.878, 3.345, 14.785], [2.765, 4.144, 6.29], [6.256, 7.944, 6.796], [7.799, 4.094, 10.254], [1.636, 2.396, 16.696], [8.501, 5.274, 8.032], [4.593, 1.699, 11.956], [6.557, 0.323, 5.458], [7.849, 10.387, 6.389], [6.438, 8.927, 11.925], [0.066, 8.812, 11.715], [1.267, 0.123, 5.263], [0.902, 2.71, 9.341], [5.297, 0.058, 7.746], [2.272, 2.344, 8.606], [1.971, 1.234, 7.476], [5.749, 4.013, 6.972], [7.004, 6.656, 6.177], [9.313, 7.958, 11.087], [9.985, 2.302, 22.302], [2.009, 0.563, 19.14], [9.348, 3.848, 15.749], [8.401, 4.219, 17.543], [8.779, 0.991, 15.738], [3.587, 4.05, 22.728], [2.145, 7.549, 21.206], [4.736, 5.798, 22.294], [0.861, 4.084, 15.192], [9.559, 8.981, 17.679], [7.339, 2.353, 17.369], [9.983, 5.801, 22.31], [5.985, 5.8, 20.709], [6.027, 0.548, 22.676], [8.4, 0.346, 17.519], [7.108, 4.188, 19.141], [8.836, 7.552, 22.737], [1.898, 9.603, 16.793], [8.839, 0.558, 22.736], [6.986, 9.286, 17.098], [8.836, 4.049, 22.732], [4.734, 9.296, 22.3], [8.187, 7.55, 17.243], [0.735, 9.294, 20.725], [7.145, 0.509, 19.132], [8.52, 2.402, 14.46], [3.829, 5.558, 12.935], [0.778, 4.052, 22.675], [8.83, 7.65, 15.223], [8.83, 0.689, 13.293], [2.026, 4.056, 19.119], [3.263, 9.298, 20.912], [4.891, 4.235, 17.811], [7.213, 7.501, 19.066], [0.853, 5.646, 18.484], [8.514, 2.302, 20.913], [0.779, 0.551, 22.675], [7.4, 7.551, 21.203], [10.105, 0.805, 18.424], [3.587, 7.549, 22.727], [9.986, 9.3, 22.312], [5.687, 2.253, 18.465], [8.514, 9.303, 20.925], [3.259, 5.799, 20.911], [5.657, 9.321, 18.648], [0.742, 2.3, 20.719], [0.182, 9.177, 14.473], [4.712, 0.526, 18.433], [0.733, 5.804, 20.723], [3.266, 2.298, 20.918], [6.028, 4.056, 22.675], [0.989, 2.291, 18.627], [3.588, 0.547, 22.731], [0.909, 9.45, 18.479], [10.048, 3.738, 18.509], [1.541, 7.534, 18.963], [0.101, 2.439, 14.047], [7.401, 0.552, 21.208], [6.978, 5.794, 16.957], [8.512, 5.802, 20.922], [6.027, 7.546, 22.671], [5.731, 5.918, 18.634], [7.398, 4.052, 21.203], [3.845, 7.489, 13.64], [4.734, 2.299, 22.307], [9.448, 6.098, 17.857], [5.988, 2.306, 20.724], [6.637, 3.45, 14.811], [0.777, 7.551, 22.684], [5.988, 9.295, 20.718], [2.149, 4.049, 21.202], [2.15, 0.548, 21.204], [2.659, 0.589, 15.064], [3.106, 8.787, 14.908], [2.549, 9.782, 15.622], [0.258, 0.492, 12.964], [4.445, 2.196, 16.403], [0.428, 5.35, 13.709], [8.647, 4.302, 12.82], [5.605, 8.09, 13.01], [1.402, 5.319, 16.614], [9.755, 8.42, 14.836], [9.49, 6.473, 11.656], [4.951, 4.356, 15.502]]}, "structure_after_r2SCAN": {"cell_angstrom": [10.5, 10.5, 28.0], "elements": "Si O O O O O O Si O Si O O Si O Si Si O O O O O O O Si O Si Si Si O Si O O Si O Si O O O Si Si O O O O O O Si Si O O O O O O Si Si O O O O O Si Si O O O O Si O Si O Si Hf O O Hf O O Hf Hf Hf O O Hf O O Hf O O O O O O Hf Hf O O Hf O O O O O O O O Hf O O Hf O O Hf Hf O O Hf O O O O O O Hf O Hf O O O Hf O O O Hf Hf Hf Hf O O O O O Hf Hf O O B Pa O O O O O B O Pa", "tags": "111010101010111010011001010101100011111010010110000111001101001101000001211112221112221121212212111211121112221221221211222121111212212121212222111111111111", "positions_angstrom": [[7.334, 4.052, 11.797], [1.874, 10.466, 11.682], [0.2, 4.412, 11.221], [4.388, 4.452, 6.148], [2.515, 7.96, 12.109], [7.135, 4.186, 6.081], [1.967, 2.6, 11.802], [8.097, 5.47, 6.457], [7.048, 2.506, 12.218], [2.338, 1.19, 5.893], [6.324, 1.372, 9.911], [5.652, 2.505, 7.526], [5.629, 7.381, 9.694], [7.081, 6.631, 9.856], [9.968, 5.23, 12.394], [0.326, 8.301, 8.518], [7.928, 8.56, 11.784], [5.387, 7.601, 8.126], [7.51, 8.94, 7.059], [6.365, 10.526, 12.274], [4.238, 6.334, 15.358], [2.685, 3.723, 7.861], [7.8, 0.941, 7.65], [0.6, 2.899, 10.905], [9.202, 10.196, 5.504], [6.076, 1.384, 11.52], [0.176, 9.542, 5.835], [2.72, 2.15, 15.845], [9.549, 5.746, 5.756], [3.434, 2.528, 11.121], [4.362, 7.719, 18.486], [5.148, 8.707, 5.864], [6.307, 1.23, 8.298], [0.181, 9.492, 7.45], [1.614, 8.938, 11.221], [6.067, 4.991, 12.014], [9.481, 8.166, 9.473], [4.521, 6.477, 10.431], [7.354, 5.206, 9.148], [5.132, 10.328, 6.121], [10.052, 1.794, 11.345], [1.743, 5.409, 5.921], [5.978, 4.854, 8.362], [3.914, 4.031, 10.824], [0.517, 6.892, 7.728], [3.354, 1.818, 9.662], [4.52, 5.32, 11.565], [0.481, 6.482, 6.154], [0.49, 7.967, 5.368], [2.345, 2.781, 5.435], [3.814, 0.568, 5.575], [5.716, 8.792, 10.461], [1.53, 8.594, 9.608], [2.675, 3.48, 14.849], [2.765, 4.144, 6.29], [6.256, 7.944, 6.796], [7.781, 4.108, 10.248], [1.409, 2.536, 16.754], [8.501, 5.274, 8.032], [4.565, 1.771, 11.957], [6.557, 0.323, 5.458], [7.849, 10.387, 6.389], [6.37, 8.96, 11.945], [-0.003, 8.927, 11.71], [1.267, 0.123, 5.263], [0.9, 2.72, 9.346], [5.297, 0.058, 7.746], [2.272, 2.344, 8.606], [1.971, 1.234, 7.476], [5.749, 4.013, 6.972], [7.004, 6.656, 6.177], [9.271, 8.035, 11.086], [9.635, 2.464, 22.34], [1.661, 0.716, 19.173], [9.124, 3.89, 15.789], [8.103, 4.352, 17.554], [8.328, 1.057, 15.704], [3.238, 4.213, 22.766], [1.795, 7.712, 21.244], [4.386, 5.962, 22.332], [0.64, 4.181, 15.276], [9.23, 9.126, 17.715], [7.04, 2.508, 17.412], [9.634, 5.964, 22.348], [5.635, 5.962, 20.748], [5.677, 0.711, 22.714], [8.058, 0.488, 17.525], [6.813, 4.357, 19.168], [8.486, 7.715, 22.775], [1.632, 9.691, 16.8], [8.489, 0.72, 22.774], [6.654, 9.421, 17.136], [8.487, 4.212, 22.77], [4.384, 9.459, 22.338], [7.867, 7.7, 17.265], [0.385, 9.457, 20.763], [6.818, 0.68, 19.155], [8.347, 2.466, 14.429], [3.789, 5.664, 12.934], [0.428, 4.215, 22.713], [8.534, 7.831, 15.248], [8.817, 0.735, 13.287], [1.694, 4.219, 19.156], [2.913, 9.46, 20.95], [4.601, 4.378, 17.84], [6.888, 7.642, 19.087], [0.509, 5.803, 18.533], [8.165, 2.465, 20.951], [0.429, 0.714, 22.713], [7.051, 7.714, 21.241], [9.797, 0.981, 18.337], [3.237, 7.712, 22.765], [9.636, 9.463, 22.35], [5.397, 2.376, 18.525], [8.164, 9.466, 20.964], [2.909, 5.962, 20.949], [5.33, 9.457, 18.687], [0.392, 2.463, 20.757], [-0.045, 9.258, 14.46], [4.389, 0.665, 18.49], [0.383, 5.967, 20.761], [2.916, 2.461, 20.956], [5.678, 4.219, 22.713], [0.666, 2.452, 18.67], [3.238, 0.71, 22.769], [0.595, 9.601, 18.482], [9.724, 3.904, 18.564], [1.194, 7.696, 19.002], [-0.053, 2.508, 14.106], [7.052, 0.715, 21.246], [6.652, 5.906, 16.945], [8.163, 5.965, 20.96], [5.677, 7.708, 22.709], [5.422, 6.061, 18.677], [7.048, 4.215, 21.241], [3.723, 7.577, 13.697], [4.384, 2.462, 22.345], [9.11, 6.245, 17.876], [5.638, 2.468, 20.762], [6.482, 3.568, 14.794], [0.428, 7.714, 22.722], [5.638, 9.458, 20.756], [1.8, 4.212, 21.24], [1.801, 0.711, 21.242], [2.4, 0.72, 15.111], [2.923, 8.929, 14.908], [2.317, 9.884, 15.65], [0.235, 0.617, 13.008], [4.22, 2.323, 16.448], [0.318, 5.409, 13.728], [8.572, 4.397, 12.796], [5.494, 8.169, 13.042], [1.064, 5.473, 16.668], [9.498, 8.55, 14.851], [9.482, 6.551, 11.643], [4.812, 4.446, 15.563]]}, "run_times": ["melt and quench of 2 cells with the learned potential PET-MAD, 64 runs (156 atoms): 2,902 to 4,770 s each on 4 vCPUs (AMD EPYC).", "r²SCAN relaxation, 127 runs (156 atoms): 248 to 3,036 s each on 16 vCPUs (AMD EPYC, Intel Xeon).", "HSE06 single point, 4 runs (156 atoms): 382 to 562 s each on 16 vCPUs (AMD EPYC)."]}